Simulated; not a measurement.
{"formula": "La3Cu3Bi4", "space_group": "I-43d", "property": "point defect", "of": {"defect": "interstitial La"}, "method": {"name": "HSE06 supercell at one k-point, with the atoms held where r²SCAN+rVV10 left them after a search in PBEsol, and corrected for its size", "program": "VASP 6.6.1, with our DFT code for the band gap and the permittivities, and pydefect 0.10.1 for the correction", "known_error": "This sort of defect wasn't checked systematically, but donors' levels deeper than 0.1 eV were 0.3 eV from measured ones on average, and anion vacancies' 0.5 eV."}, "notes": ["Charges from +4 to −1 were calculated, in a supercell of 60 atoms whose images lie 10.0 Å apart. There, at one mean-value k-point, away from Γ, VASP relaxed 16 defect structures with PBEsol, and then, with r²SCAN+rVV10, the best at each charge that the defect held. A relaxation stops, often at its first step in the second functional, once it is predicted to gain under 4 meV more in the first or 8 meV in the second, and that gain is counted. One that runs out of steps may have up to 50 meV left. The size correction (after Kumagai and Oba) uses a static permittivity of 28, from our DFT code's perturbation theory with r²SCAN. That functional gives this crystal a direct gap of only 0.49 eV, so the permittivity is a rough one, from a coarse k-mesh that avoids the points of high symmetry.", "Each charge's spin was chosen at a k-point that splits degenerate levels, and in PBEsol unless another came close there, so a higher one may be the true one. Only its likeliest places were calculated, so a lower one may have been missed. Only the nearest neighbours are listed, so longer bonds may be left out.", "The remaining notes are on the crystal's structure and ground state.", "The ground state's band edges weren't searched for again with spin–orbit coupling, so its gap with that may be too wide. The ground state's two gaps alone don't show whether spin–orbit coupling has inverted the bands.", "With spin–orbit coupling a gap in r²SCAN+rVV10 is usually too narrow, unless the bands are inverted, so it needn't be nearer the real one than the gap without."], "caution": "Some of these results are doubtful; see the notes after them.", "values": {"host_band_gap_eV": 0.54}, "structure": {"cell": {"a": 10.024}, "sites": [["La", "12a", 0.375, 0, 0.25], ["Cu", "12b", 0.875, 0, 0.25], ["Bi", "16c", 0.0805, 0.0805, 0.0805]], "relaxed_in": "r²SCAN+rVV10", "starting_structure": "a calculated one from the Materials Project"}, "ground_state": {"method": "r²SCAN+rVV10", "program": "our DFT code", "energy_above_hull_meV_per_atom": 8, "magnetic_order": "none"}, "notes_on_the_results": {"notes": ["VASP then ran HSE06 on five of the defect's structures and on the perfect cell, with the atoms held. Those are the states that were stable in r²SCAN or might become so, with any other spin that lay lowest in PBEsol but that neither of the two could hold, and the hybrid hasn't tested any other charge. The valence-band top is the perfect cell's highest level, moved by r²SCAN's step from its k-point to the true top, and the gap of 0.5 eV is HSE06's by our DFT code. These values leave out spin–orbit coupling, which narrows the ground state's gap by 0.21 eV.", "A carrier is widely spread in the hybrid. In so small a cell its exchange with itself and the size correction then make its level too deep, so that isn't settled.", "As the Fermi level rises through the gap, the defect's charge seems to go from +4 to +3, then +2, then +1, then 0. (+4/+3) isn't settled, and came out 0.25 eV above the valence-band top and 0.28 eV below the conduction-band bottom. (+3/+2) isn't settled, and came out 0.49 eV above the valence-band top and 0.05 eV below the conduction-band bottom. (+2/+1) isn't settled: at a charge of +1, a further electron may well be held like the one before it, but this method can't show by how much. (+1/0) isn't settled: at a charge of +1, a further electron may well be held like the one before it, but this method can't show by how much. It isn't known whether the defect can turn negative.", "Counting from the valence-band top, the study from r²SCAN+rVV10's energies, in the same gap, has (+4/+3) at 0.25 eV; (+3/+2) not settled; (+2/0) not settled. Not all of that study's levels are settled.", "At a charge of +3, with two unpaired electrons, it has 5 Bi at 2.96 to 3.54 Å, 3 La at 3.21 to 3.29 Å and 6 Cu at 3.25 to 3.61 Å, and one Bi atom has moved 1.7 Å away from it. At a charge of +2, with one unpaired electron and 46% of the atoms' spin on two La, it has 5 Bi at 2.98 to 3.50 Å, 6 Cu at 3.22 to 3.58 Å and 3 La at 3.24 to 3.26 Å, and one Bi atom has moved 1.8 Å away from it. At a charge of +4, with one unpaired electron and 35% of the atoms' spin on two La, it has 5 Bi at 2.92 to 3.45 Å, 5 Cu at 3.24 to 3.49 Å and 3 La at 3.26 to 3.30 Å, and one Bi atom has moved 1.7 Å away from it.", "At a charge of +2 a carrier has a wide orbital, which in so small a cell gains up to 0.09 eV too much by exchange with itself, so it may be bound that much less.", "Where La has a partly filled d or f shell, its levels are less sure, since its structures and spins come from semilocal functionals, and a hybrid too can misplace such a shell. Much of the conduction-band bottom lies on La, whose 4f levels r²SCAN+rVV10 misplaces, so the defect's levels are less sure than usual. That near the valence-band top, and at so high a charge, (+4/+3) may not lie in the gap at all, given the error of the correction for the cell's size. Not every starting structure settled in the search for a distortion that traps an electron at a charge of +1, so a lower state at a charge of 0 may have been missed.", "These further numbers aren't settled. By HSE06's own states, at +4, +3, +2, +1 and 0, (+2/+1) lies 0.05 eV inside the conduction band, and (+1/0) lies 0.24 eV inside the conduction band. The energy of so spread an electron depends on the cell. At its one k-point, the perfect crystal's lowest empty level lies 0.56 eV above the conduction-band bottom, and the electron gains up to 0.09 eV by exchange with itself.", "In r²SCAN another spin lay about as low at a charge of +3. The hybrid may not have been run with that spin, so such a charge may be more stable than it seems here.", "The remaining notes are on the crystal's structure and ground state.", "In r²SCAN+rVV10, a gap as narrow as this crystal's is often half the real one, or less."]}, "run_times": {"this_property": ["Our DFT code, r²SCAN single point, 2 runs (20 atoms): 20 s (3×3×3 k-mesh) and 39 s (5×5×5 k-mesh) on 4 vCPUs (AMD EPYC).", "Our DFT code, r²SCAN single point with band energies (20 atoms, 4×4×4 k-mesh, bands at 20 k-points): 22 s on 16 vCPUs (AMD EPYC).", "Our DFT code, r²SCAN single point with band energies, 2 runs (20 atoms): 52 s (4×4×4 k-mesh, bands at 9 k-points) and 57 s (32 k-points, bands at 4 k-points) on 4 vCPUs.", "Our DFT code, HSE06 single point with band energies (20 atoms, 3×3×3 k-mesh, bands at 1 k-point): 3.3 min on 16 vCPUs (AMD EPYC).", "Our DFT code, r²SCAN DFPT permittivity and Born charges with their ground state (20 atoms, 3×3×3 k-mesh): 76 s on one H100 GPU.", "Our DFT code, r²SCAN DFPT Γ-point phonons with their ground state (20 atoms, 3×3×3 k-mesh): 2.3 min on one H100 GPU.", "pydefect, finite-size charge corrections, 25 runs: 2 to 4 s each on 4 vCPUs (AMD EPYC), summing to 65 s.", "Its runs, timed or not, include those on the perfect crystal, and the semilocal search for the defect's structures."]}}